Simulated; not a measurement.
{"formula": "Ba2IrPdIn4", "space_group": "Amm2", "property": "electric field gradients and quadrupole couplings", "method": {"name": "r²SCAN", "program": "our DFT code", "known_error": "These runs use's own PAW data, which differ from the ground state's."}, "notes": ["The gradients are for atoms at rest. Vzz is the tensor's principal value of largest size. A coupling is the size of eQVzz/h, for the isotope's tabulated quadrupole moment Q (Stone, IAEA, INDC(NDS)-0833, 2021). A site's number counts its element's sites in the structure's order.", "Spin–orbit coupling is left out, which can move the gradients at and beside Ir and In. In our tests it moved some heavy elements' by next to nothing, and Bi's in Bi₂Se₃ by over half."], "caution": "Some of these results are doubtful; see the notes after them.", "structure": {"cell": {"a": 8.05, "b": 4.556, "c": 11.653}, "sites": [["Ba", "2a", 0, 0, 0], ["Ba", "2b", 0.5, 0, 0.0989], ["Ir", "2a", 0, 0, 0.2674], ["Pd", "2b", 0.5, 0, 0.8283], ["In", "4c", 0.1899, 0, 0.718], ["In", "4c", 0.3033, 0, 0.3824]], "relaxed_in": "r²SCAN", "starting_structure": "a calculated one from the Open Quantum Materials Database"}, "values": {"sites": {"Ba1": {"Vzz_1e21_V_per_m2": 11.4, "asymmetry": 0.83, "isotope": "137Ba", "quadrupole_coupling_size_MHz": 64.9, "highest_NQR_line_MHz": 36.0}, "Ba2": {"Vzz_1e21_V_per_m2": 8.46, "asymmetry": 0.36, "isotope": "137Ba", "quadrupole_coupling_size_MHz": 48.3, "highest_NQR_line_MHz": 24.7}, "Ir": {"Vzz_1e21_V_per_m2": 22.5, "asymmetry": 0.18, "Vzz_axis": "along c (towards a neighbouring Ba)", "isotope": "191Ir", "quadrupole_coupling_size_MHz": 444, "highest_NQR_line_MHz": 223}, "Pd": {"Vzz_1e21_V_per_m2": 8.55, "asymmetry": 0.02, "isotope": "105Pd", "quadrupole_coupling_size_MHz": 136, "highest_NQR_line_MHz": 40.9}, "In1": {"Vzz_1e21_V_per_m2": 12.1, "asymmetry": 0.49, "isotope": "115In", "quadrupole_coupling_size_MHz": 225, "highest_NQR_line_MHz": 36.8}, "In2": {"Vzz_1e21_V_per_m2": 9.96, "asymmetry": 0.65, "isotope": "115In", "quadrupole_coupling_size_MHz": 186, "highest_NQR_line_MHz": 29.9}}}, "ground_state": {"method": "r²SCAN", "program": "our DFT code", "energy_above_hull_meV_per_atom": 0, "magnetic_order": "none"}, "notes_on_the_results": {"notes": ["By Löwdin's projections in our DFT code, Ir's d orbitals hold 8.26 electrons, and dxy + dx²−y² − (dxz + dyz)/2 − dz² is −0.12, with z along the axis of Vzz. These counts move charge from anions to cations, so they compare only between sites with like neighbours, and to about 0.03 electron. A positive imbalance makes Vzz more positive, but uneven p orbitals, which aren't counted, often outweigh it.", "The gradient at Pd is what is left of large parts that cancel. In our repeats of gradients over 0.3 × 10²¹ V/m² that passed our other checks, our DFT code's and VASP's sizes differed by over a quarter at 3 of 36 sites of Pd.", "The gradient at Ir is less sure than the known error says.", "At Ba1, Ba2, Pd, In1 and In2, a coarser mesh of k-points may change the gradient by up to a quarter, or by 0.04 × 10²¹ V/m² where it is small.", "Where the asymmetry is near 1, Vzz's sign and axis say little."]}, "run_times": {"this_property": ["Our DFT code, r²SCAN single point with electric field gradients (8 atoms, 1,944 k-points): 3.7 min on 4 vCPUs (Intel Xeon).", "Our DFT code, r²SCAN single point with electric field gradients on a coarser k-mesh as a check (8 atoms, 864 k-points): 1.8 min on 4 vCPUs (Intel Xeon).", "Our DFT code, r²SCAN single point (8 atoms, 480 k-points): 60 s on 4 vCPUs (AMD EPYC).", "Together these used 26 vCPU-minutes."]}}